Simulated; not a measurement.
{"formula": "Ni4Nb2O9", "space_group": "Pbcn", "property": "Bader charges", "method": {"name": "r²SCAN+U (U = 2.4 eV on Ni), with Bader's analysis of the density", "program": "our DFT code", "known_error": "In our tests on over 100 crystals, our DFT code's and VASP's mean charges of an element differed by 0.01 e in the median, and by about 0.3 e at most, in perchlorates, where our DFT code's match a calculation with all the electrons."}, "notes": ["Sites are numbered by element in the order of the structure's list, and are given only where an element's atoms differ by 0.05 e or more.", "A Bader charge is not an oxidation state: in a salt it's usually smaller, and in an alloy it also counts how the atoms share the space.", "Our own script averages the atoms' charges, and gives any maximum of the density on a bond between two like atoms of a non-metal or metalloid to those atoms.", "The remaining notes are on the crystal's structure and ground state.", "In our tests on oxides of divalent Mn or Ni, the gap in r²SCAN with a U was mostly too narrow, by up to 1.8 eV.", "r²SCAN+U can choose the wrong magnetic order, or give one to a crystal that really has none."], "values": {"mean_charges_e": {"Ni": 1.35, "Nb": 2.83, "O": -1.23}, "charges_of_unlike_sites_e": {"O1": -1.27, "O2": -1.21, "O3": -1.25, "O4": -1.26, "O5": -1.16}, "mean_basin_volumes_Å3": {"Ni": 8.6, "Nb": 9.3, "O": 11.8}}, "structure": {"cell": {"a": 8.734, "b": 5.078, "c": 14.343}, "sites": [["Ni", "8d", 0.1638, -0.004, 0.187], ["Ni", "8d", 0.1649, 0.0067, 0.502], ["Nb", "8d", 0.0303, 0.5041, 0.8551], ["O", "4c", 0, 0.785, 0.25], ["O", "8d", 0.0048, 0.1652, 0.0856], ["O", "8d", 0.1491, 0.348, 0.2512], ["O", "8d", 0.1654, 0.3338, 0.5967], ["O", "8d", 0.1698, 0.3288, 0.9274]], "relaxed_in": "r²SCAN+U (U = 2.4 eV on Ni)", "starting_structure": "a measured one from the Crystallography Open Database"}, "ground_state": {"method": "r²SCAN+U", "program": "our DFT code", "energy_above_hull_meV_per_atom": 12, "magnetic_order": "ferrimagnetic"}, "notes_on_the_results": {"notes": ["The remaining notes are on the crystal's structure and ground state.", "Its opposed Ni moments are equal, as in an antiferromagnet, and it counts as ferrimagnetic only because no symmetry relates their sites."]}, "run_times": {"this_property": ["Our DFT code, r²SCAN+U single point with Bader charges (60 atoms, 60 k-points, spin-polarised): 2.8 min on 16 vCPUs (AMD EPYC)."]}}